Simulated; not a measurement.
{"material": "amorphous SiO₂/largely crystalline HfO₂ with an oxide layer of 75% Ba and 25% W", "family": "dipole layers between amorphous silica and largely crystalline hafnia", "design": {"dopant": "W", "codopant": "Ba", "share": 75}, "added_cations_1e14_per_cm2": {"Ba": 5.44, "W": 1.81}, "method": "Learned potentials made this structure. NEP89 quenched the two films, and PET-MAD relaxed them, and then, with every mass set to 25 u, melted the middle of the stack at 5000 K, held it at 3200 K for 4.5 ps, cooled it to 1400 K in 9 ps and then to 100 K, and relaxed it. r²SCAN at 500 eV (PAW, Γ point, dipole correction) then relaxed it for up to 12 steps, towards 0.12 eV/Å. Atoms tagged 0 stayed where the potentials put them, and those tagged 2 moved as one body. The undoped stacks' and crystalline oxides' values were calculated beforehand in the DFT code, with the same PAW files. A threshold shift is the vacuum step of a blank, which is the same stack with a layer of HfO₂, less this stack's.", "check_against_measurements": "This method missed its check: for six elements, differences between mean shifts were 0.32 V off, where 0.25 was allowed and predicting no change gives 0.44. That supports a large change's direction, and not its size. The other quantities are unchecked. No measured shift was compared for Ba. No measured shift was compared for W.", "limits": "There is no silicon channel, gate metal or fixed charge, and the layer was put at the interface by hand. The potentials have no explicit long-range electrostatics. PET-MAD's energies favour large dipoles more than r²SCAN's do, so it probably exaggerates differences between layers. The slab's free faces can set its gap. The melt's height is fixed by an assumed volume for each oxide, which the added thickness mostly repeats.", "note": "This is one small glass. Its step scatters from glass to glass by 0.6 to 1.2 V, depending on the layer, so only the mean of many is a prediction. A state's shares are as the DFT code divides it among the atoms, and another division would give other shares.", "zero_of_the_shifts": "The blank only adds HfO₂ to HfO₂, which should shift nothing, yet its vacuum step lies 0.26 ± 0.05 V from that of the stack with no layer, for an unknown cause. So the zero of these shifts is unsure by about that much, and those from the blank were mostly more negative than the measured ones.", "threshold_shift_of_all_cells_V": {"mean": -1.109, "standard_error": 0.077, "cells": 126, "mean_from_the_stack_with_no_layer": -0.844}, "r2SCAN": {"vacuum_step_hafnia_less_silica_eV": -0.977, "slab_gap_eV": 3.663, "highest_filled_state_shares": {"O": 0.95, "Si": 0.0, "Hf": 0.05, "Ba": 0.0, "W": 0.0}, "lowest_empty_state_shares": {"O": 0.42, "Si": 0.0, "Hf": 0.57, "Ba": 0.0, "W": 0.01}, "threshold_shift_V": -0.114, "largest_force_left_eV_per_angstrom": 0.092, "dopants": {"Ba": {"effective_coordination_number": 5.16, "oxygen_bond_angstrom": 2.678, "share_of_its_oxygens_on_Si": 0.32, "share_of_its_oxygens_on_Hf": 0.52}, "W": {"effective_coordination_number": 4.45, "oxygen_bond_angstrom": 1.837, "share_of_its_oxygens_on_Si": 0.0, "share_of_its_oxygens_on_Hf": 0.6}}, "Si_O_Si_bridges": 46, "oxygens_on_one_Si": 4, "O_O_bonds": 0}, "structure_from_the_learned_potentials": {"cell_angstrom": [10.5, 10.5, 30.0], "elements": "O O O Si O O Si Si O O O O O O Si O O Si Si O O O Si O O Si Si Si Si O O O Si Si O O O O O O O O O Si O Si O O O O O O Si Si Si O Si O Si O Si O O Si O Si Si O O O O O O O Hf Hf O O O Hf O O O Hf O Hf Hf O O O O Hf O Hf O O Hf O Hf O Hf O O Hf O Hf O O O O O O Hf O O O O Hf Hf Hf O O O O O Hf O Hf O O O Hf Hf Hf O O Hf O Hf O O O O O O Ba Ba O O O O W O O W O Ba O O Ba Ba O Ba O", "tags": "01010100010011000111100111110000001010000111001100110011100000001111001121211112211112222111111121111222212212222111221122211112121121122122112111111111111111111111", "positions_angstrom": [[1.491, 1.993, 8.764], [2.198, 4.315, 10.137], [9.067, 2.102, 5.259], [2.217, 0.059, 12.491], [9.126, 8.83, 7.416], [2.315, 6.103, 12.252], [10.117, 4.784, 8.14], [3.852, 3.66, 6.427], [1.049, 8.034, 7.483], [5.25, 8.622, 10.012], [8.272, 7.332, 5.416], [5.706, 0.946, 7.985], [7.325, 1.922, 9.912], [0.339, 10.148, 8.876], [5.2, 6.271, 7.042], [8.322, 10.027, 5.221], [3.523, 3.583, 7.988], [0.687, 0.938, 9.761], [2.022, 4.576, 11.723], [0.455, 4.32, 12.154], [7.491, 7.159, 9.625], [2.605, 4.09, 5.515], [10.39, 8.672, 8.419], [1.536, 0.432, 11.052], [9.038, 6.134, 11.649], [8.464, 1.955, 11.096], [6.839, 8.602, 10.114], [9.661, 4.671, 11.252], [1.323, 4.971, 5.89], [8.034, 4.657, 5.612], [4.728, 7.453, 6.036], [4.507, 6.543, 8.489], [7.152, 0.854, 8.737], [3.943, 8.838, 6.332], [2.946, 7.664, 10.3], [4.949, 4.838, 6.338], [10.073, 4.799, 9.716], [9.481, 3.463, 7.436], [6.614, 1.457, 5.54], [8.233, 0.871, 7.518], [0.058, 4.29, 5.15], [7.378, 9.897, 9.381], [3.718, 0.823, 12.476], [4.03, 7.943, 9.149], [1.112, 4.947, 7.518], [1.286, 8.006, 5.87], [9.886, 1.726, 10.297], [3.695, 2.243, 10.276], [4.82, 10.1, 5.905], [6.773, 6.34, 7.303], [8.495, 3.6, 11.469], [10.034, 7.871, 9.819], [9.26, 3.594, 5.819], [5.319, 1.043, 6.395], [2.711, 3.016, 9.247], [2.561, 8.927, 12.55], [4.022, 2.346, 11.88], [9.29, 6.03, 7.501], [9.034, 8.709, 5.792], [0.013, 8.662, 5.142], [8.076, 6.075, 6.419], [2.578, 8.879, 5.482], [1.52, 6.485, 5.393], [8.101, 0.973, 5.895], [4.602, 7.297, 12.579], [3.16, 7.523, 11.925], [8.744, 7.394, 10.673], [0.246, 7.782, 15.003], [3.565, 8.89, 7.911], [4.25, 2.17, 5.999], [5.443, 2.883, 12.245], [8.338, 1.109, 12.4], [6.905, 5.45, 24.151], [2.47, 6.695, 21.143], [4.192, 5.687, 24.251], [4.093, 10.171, 20.242], [1.047, 2.554, 18.305], [6.549, 1.712, 15.602], [6.576, 2.607, 18.52], [4.309, 1.784, 24.291], [8.216, 0.335, 24.293], [1.629, 7.725, 17.153], [4.864, 8.236, 19.942], [7.688, 2.042, 20.142], [4.152, 4.279, 19.951], [6.974, 7.377, 23.465], [1.41, 3.643, 22.682], [5.271, 7.4, 24.684], [10.49, 3.567, 24.271], [0.406, 10.276, 20.984], [7.779, 3.874, 14.273], [9.783, 4.217, 17.634], [6.016, 5.842, 19.011], [9.377, 9.074, 20.359], [8.251, 1.489, 22.002], [9.46, 3.342, 19.839], [9.567, 9.157, 24.086], [2.595, 9.026, 19.23], [1.426, 7.381, 19.316], [7.779, 8.373, 19.33], [0.552, 1.648, 20.078], [8.033, 8.135, 24.858], [8.32, 6.26, 22.32], [9.183, 5.187, 23.845], [5.7, 2.034, 22.858], [2.323, 4.099, 18.967], [2.723, 2.194, 23.209], [4.903, 5.474, 22.436], [10.379, 7.29, 20.822], [2.338, 5.1, 23.688], [2.987, 0.076, 24.45], [8.492, 9.091, 22.376], [6.394, 3.956, 22.703], [0.375, 4.375, 16.07], [3.36, 9.631, 22.14], [1.596, 3.486, 20.72], [10.266, 6.847, 24.331], [4.182, 9.014, 23.921], [5.312, 4.08, 18.261], [3.971, 8.486, 17.666], [4.64, 3.734, 24.766], [5.5, 0.095, 24.411], [8.028, 3.374, 23.749], [3.669, 9.255, 15.875], [8.928, 5.888, 18.864], [9.156, 5.301, 20.657], [7.344, 4.049, 21.002], [9.394, 1.879, 23.628], [8.674, 8.15, 16.691], [0.215, 0.429, 24.238], [3.304, 6.408, 18.6], [4.381, 6.384, 20.348], [6.836, 0.194, 22.785], [7.397, 6.974, 17.954], [0.838, 5.397, 18.718], [2.886, 7.427, 24.147], [1.696, 0.298, 22.717], [9.027, 0.688, 19.474], [1.302, 6.904, 22.939], [5.807, 8.848, 22.518], [0.315, 1.953, 22.17], [0.022, 5.128, 22.244], [0.844, 8.873, 23.054], [4.53, 10.385, 18.228], [2.539, 1.024, 20.477], [7.089, 10.461, 17.574], [6.299, 5.088, 12.483], [7.971, 4.98, 16.889], [10.407, 8.64, 18.616], [1.477, 0.591, 13.774], [3.538, 3.464, 17.505], [7.239, 3.371, 15.869], [0.12, 10.304, 16.297], [6.156, 0.596, 20.661], [10.476, 8.563, 16.572], [7.788, 8.495, 11.509], [2.026, 5.935, 15.299], [5.845, 7.952, 17.082], [2.909, 3.468, 12.508], [5.236, 9.47, 14.009], [9.862, 1.799, 14.296], [5.66, 4.282, 16.21], [2.624, 1.115, 16.589], [8.775, 2.609, 16.712]]}, "structure_after_r2SCAN": {"cell_angstrom": [10.5, 10.5, 30.0], "elements": "O O O Si O O Si Si O O O O O O Si O O Si Si O O O Si O O Si Si Si Si O O O Si Si O O O O O O O O O Si O Si O O O O O O Si Si Si O Si O Si O Si O O Si O Si Si O O O O O O O Hf Hf O O O Hf O O O Hf O Hf Hf O O O O Hf O Hf O O Hf O Hf O Hf O O Hf O Hf O O O O O O Hf O O O O Hf Hf Hf O O O O O Hf O Hf O O O Hf Hf Hf O O Hf O Hf O O O O O O Ba Ba O O O O W O O W O Ba O O Ba Ba O Ba O", "tags": "01010100010011000111100111110000001010000111001100110011100000001111001121211112211112222111111121111222212212222111221122211112121121122122112111111111111111111111", "positions_angstrom": [[1.491, 1.993, 8.764], [2.18, 4.316, 10.099], [9.067, 2.102, 5.259], [2.198, 0.05, 12.46], [9.126, 8.83, 7.416], [2.231, 6.101, 12.193], [10.117, 4.784, 8.14], [3.852, 3.66, 6.427], [1.049, 8.034, 7.483], [5.241, 8.608, 10.016], [8.272, 7.332, 5.416], [5.706, 0.946, 7.985], [7.321, 1.978, 9.852], [0.329, 10.155, 8.862], [5.2, 6.271, 7.042], [8.322, 10.027, 5.221], [3.523, 3.583, 7.988], [0.661, 0.952, 9.748], [1.992, 4.563, 11.678], [0.431, 4.311, 12.135], [7.505, 7.188, 9.596], [2.605, 4.09, 5.515], [10.39, 8.672, 8.419], [1.487, 0.449, 11.049], [9.022, 6.134, 11.645], [8.444, 1.974, 11.048], [6.833, 8.603, 10.127], [9.627, 4.668, 11.247], [1.323, 4.971, 5.89], [8.034, 4.657, 5.612], [4.728, 7.453, 6.036], [4.507, 6.543, 8.489], [7.152, 0.854, 8.737], [3.943, 8.838, 6.332], [2.901, 7.648, 10.251], [4.949, 4.838, 6.338], [10.045, 4.793, 9.712], [9.481, 3.463, 7.436], [6.614, 1.457, 5.54], [8.233, 0.871, 7.518], [0.058, 4.29, 5.15], [7.357, 9.915, 9.408], [3.683, 0.829, 12.453], [4.023, 7.941, 9.148], [1.112, 4.947, 7.518], [1.286, 8.006, 5.87], [9.873, 1.78, 10.246], [3.675, 2.225, 10.258], [4.82, 10.1, 5.905], [6.773, 6.34, 7.303], [8.465, 3.602, 11.488], [10.034, 7.87, 9.816], [9.26, 3.594, 5.819], [5.319, 1.043, 6.395], [2.704, 3.007, 9.238], [2.562, 8.921, 12.479], [4.002, 2.345, 11.86], [9.29, 6.03, 7.501], [9.034, 8.709, 5.792], [0.013, 8.662, 5.142], [8.076, 6.075, 6.419], [2.578, 8.879, 5.482], [1.52, 6.485, 5.393], [8.101, 0.973, 5.895], [4.561, 7.214, 12.482], [3.113, 7.491, 11.872], [8.737, 7.4, 10.674], [-0.284, 7.439, 14.62], [3.565, 8.89, 7.911], [4.25, 2.17, 5.999], [5.415, 2.92, 12.174], [8.309, 1.044, 12.283], [6.339, 5.155, 23.816], [1.926, 6.374, 20.793], [3.627, 5.392, 23.916], [3.561, 9.86, 19.878], [0.465, 2.28, 17.951], [6.04, 1.168, 15.364], [6.004, 2.29, 18.15], [3.744, 1.49, 23.955], [7.651, 0.041, 23.958], [0.978, 7.268, 16.829], [4.326, 7.893, 19.657], [7.125, 1.746, 19.812], [3.645, 3.952, 19.582], [6.408, 7.083, 23.129], [0.845, 3.348, 22.346], [4.705, 7.105, 24.348], [9.925, 3.273, 23.935], [-0.093, 9.974, 20.647], [7.48, 3.288, 14.175], [9.267, 3.862, 17.368], [5.479, 5.542, 18.672], [8.868, 8.761, 20.049], [7.681, 1.215, 21.668], [8.909, 3.048, 19.536], [9.001, 8.863, 23.751], [2.084, 8.685, 18.829], [0.875, 7.064, 18.966], [7.272, 8.005, 19.034], [0.008, 1.345, 19.735], [7.467, 7.841, 24.522], [7.754, 5.965, 21.984], [8.617, 4.892, 23.509], [5.134, 1.739, 22.522], [1.806, 3.76, 18.639], [2.158, 1.899, 22.873], [4.337, 5.179, 22.101], [9.857, 6.99, 20.517], [1.773, 4.805, 23.352], [2.422, -0.218, 24.115], [7.926, 8.796, 22.04], [5.829, 3.661, 22.367], [-0.258, 4.026, 15.718], [2.806, 9.393, 21.786], [1.064, 3.168, 20.393], [9.7, 6.552, 23.995], [3.616, 8.719, 23.585], [4.79, 3.801, 17.868], [3.542, 8.073, 17.378], [4.074, 3.44, 24.43], [4.935, -0.2, 24.075], [7.462, 3.079, 23.414], [3.1, 8.766, 15.627], [8.471, 5.587, 18.54], [8.592, 4.993, 20.344], [6.765, 3.75, 20.657], [8.828, 1.584, 23.292], [8.152, 7.741, 16.339], [-0.351, 0.135, 23.902], [2.8, 6.098, 18.244], [3.838, 6.046, 20.042], [6.271, -0.101, 22.449], [6.908, 6.603, 17.652], [0.341, 5.058, 18.379], [2.32, 7.133, 23.811], [1.13, 0.003, 22.382], [8.493, 0.392, 19.191], [0.737, 6.61, 22.604], [5.242, 8.554, 22.182], [-0.244, 1.649, 21.826], [-0.548, 4.819, 21.904], [0.279, 8.579, 22.718], [4.112, 9.991, 17.892], [2.021, 0.737, 19.93], [6.697, 10.051, 17.366], [6.272, 5.063, 12.746], [7.377, 4.529, 16.691], [9.859, 8.349, 18.288], [1.462, 0.516, 13.775], [2.994, 3.207, 17.126], [6.743, 2.819, 15.688], [-0.384, 9.93, 15.954], [5.62, 0.296, 20.316], [9.945, 8.182, 16.202], [7.78, 8.488, 11.512], [1.527, 5.538, 15.061], [5.418, 7.629, 16.708], [2.87, 3.461, 12.476], [4.973, 9.276, 14.087], [9.7, 1.626, 14.268], [5.174, 3.816, 15.795], [2.177, 0.682, 16.416], [8.268, 2.152, 16.594]]}, "run_times": ["melt and quench of 2 cells with the learned potential PET-MAD, 64 runs (164 atoms): 1,806 to 5,911 s each on 4 vCPUs (AMD EPYC, Intel Xeon).", "r²SCAN relaxation, 127 runs (164 atoms): 127 to 850 s each on 16 vCPUs (AMD EPYC, Intel Xeon).", "HSE06 single point, 4 runs (164 atoms): 457 to 719 s each on 16 vCPUs (AMD EPYC)."]}